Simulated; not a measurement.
{"formula": "HgPSe2S", "space_group": "P-1", "property": "spin–orbit splittings at the band edges", "method": {"name": "r²SCAN with spin–orbit coupling", "program": "dft", "known_error": "In our tests on 11 semiconductors with no atom heavier than tellurium, r²SCAN's split-off energies were typically 5% under the measured ones (in Carrier and Wei, arXiv:cond-mat/0403409), while its gaps are usually too narrow, and its spin splittings have had only one test against measurement (Sakano et al., arXiv:1205.3005)."}, "notes": ["The bands, and so the gap, were made self-consistent with spin–orbit coupling, with no atom moved.", "The crystal has an inversion, which with time reversal keeps every level twofold, so no band's spins are split.", "Coordinates of k are in the reciprocal axes of the conventional cell.", "The remaining notes are on the crystal's structure and ground state.", "The gap in r²SCAN+rVV10 is typically 20 to 30% too narrow, by our tests."], "caution": "The crystal's structure or ground state is in some doubt; see the notes after the results.", "structure": {"cell": {"a": 6.336, "b": 6.812, "c": 7.271, "alpha": 97.77, "beta": 104.84, "gamma": 117.86}, "sites": [["Hg", "2i", 0.1453, 0.2873, 0.5082], ["P", "2i", 0.4397, 0.9426, 0.3299], ["Se", "2i", 0.2615, 0.7776, 0.7439], ["Se", "2i", 0.5761, 0.3914, 0.7526], ["S", "2i", 0.1013, 0.9012, 0.2005]], "relaxed_in": "r²SCAN+rVV10", "starting_structure": "a calculated one from the Open Quantum Materials Database"}, "values": {"r²SCAN_gap_without_the_coupling_eV": 1.66, "r²SCAN_gap_with_the_coupling_eV": 1.65, "valence_top_at": "zone-boundary point k = (0, 0, 0.5)", "conduction_bottom_at": "Γ", "valence_spin_splitting_meV": 0, "valence_spin_splitting_coefficient_α_eV_Å": 0, "conduction_spin_splitting_meV": 0, "conduction_spin_splitting_coefficient_α_eV_Å": 0}, "ground_state": {"method": "r²SCAN+rVV10", "program": "dft", "energy_above_hull_meV_per_atom": 0, "magnetic_order": "none"}, "notes_on_the_results": {"notes": ["Without the coupling, neither edge is a threefold level that lies clear of the other bands, so no split-off energy is given.", "The remaining notes are on the crystal's structure and ground state.", "The crystal's relaxation moved far from the starting structure."]}, "run_times": {"this_property": ["r²SCAN single point (10 atoms, 48 k-points): 14 s on 4 vCPUs (Intel Xeon).", "r²SCAN single point (10 atoms, 180 k-points): 20 s on 16 vCPUs (Intel Xeon).", "r²SCAN single point with band energies, 2 runs (10 atoms, 48 k-points): 18 s (bands at 154 k-points) and 21 s (bands at 74 k-points) on 16 vCPUs (Intel Xeon).", "r²SCAN single point with band energies, 2 runs (10 atoms, 48 k-points, bands at 15 k-points): 20 to 30 s each on 4 vCPUs (Intel Xeon).", "r²SCAN+SOC single point with band energies (10 atoms, 48 k-points, with a search for the band edges over many further k-points): 9 s on 16 vCPUs (AMD EPYC).", "Together these used 22 vCPU-minutes."]}}